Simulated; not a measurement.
{"formula": "Rb2SeS2", "space_group": "Cmc2_1", "property": "refractive index and optical absorption", "method": {"name": "r²SCAN+rVV10 by independent particles, moved to HSE06's gap, without excitons, local fields, phonons or spin–orbit coupling", "program": "dft", "known_error": "In our tests on 54 crystals with direct gaps over 1.2 eV, it missed the refractive index measured below the gap by 3% on average, while Abbe numbers were about a quarter too high, and absorption near the edge was often only half the measured."}, "notes": ["Local fields, which are strong in a molecule or a molecular ion, would lower the index most along its bonds, and can halve the birefringence.", "The onsets share the error of HSE06's gap. In our tests on 150 semiconductors to which it gave 1 to 4 eV, HSE06 missed the measured gap by 0.3 eV on average, and was up to about 1 eV too narrow in ionic ones.", "Coordinates of k are in the reciprocal axes of the conventional cell.", "The remaining notes are on the crystal's structure and ground state.", "The gap in r²SCAN+rVV10 is typically 20 to 30% too narrow, by our tests."], "caution": "Some of these results are doubtful; see the notes after them.", "values": {"refractive_index_at_long_wavelengths": 2.09, "electronic_permittivity": 4.36, "refractive_index_at_589_nm": 2.31, "refractive_index_at_589_nm_by_polarisation": {"along a": 2.55, "along b": 1.93, "along c": 2.4}, "birefringence_at_long_wavelengths": 0.438, "birefringence_at_589_nm": 0.614, "abbe_number": null, "onset_of_direct_absorption_at_1_per_μm_eV": 2.14, "onset_above_band_gap_eV": 0.08, "onset_of_direct_absorption_at_10_per_μm_eV": 3.06, "direct_absorption_at_589_nm_per_μm": 0.57, "efficiency_of_an_ideal_solar_cell_0.5_μm_thick_by_direct_absorption_percent": 18.4}, "structure": {"cell": {"a": 7.51, "b": 10.455, "c": 7.681}, "sites": [["Rb", "4a", 0, 0.072, 0], ["Rb", "4a", 0, 0.3967, 0.2108], ["Se", "4a", 0, 0.287, 0.6679], ["S", "8b", 0.2331, 0.3381, 0.8359]], "relaxed_in": "r²SCAN+rVV10", "starting_structure": "a calculated one, made by putting other elements into a structure from the Materials Project or the Crystallography Open Database and relaxing it with the learned potential PET-OMat"}, "ground_state": {"method": "r²SCAN+rVV10", "program": "dft", "energy_above_hull_meV_per_atom": 0, "magnetic_order": "none"}, "notes_on_the_results": {"notes": ["Every transition is moved up by 0.71 eV, which makes the least direct gap 2.08 eV, as in HSE06. That is also its band gap, to within 0.02 eV.", "The transition across r²SCAN+rVV10's least direct gap, at the zone-boundary point k = (0, 1, 0), is weak: its Kane energy 2|p|²/m is 0.21 eV, as a mean over polarisations (0.00 along a, 0.00 along b and 0.62 along c). The first transition at that point whose mean Kane energy is 1 eV or more lies 2.58 eV higher.", "Some polarisation reaches 1 per μm at 2.09 eV, and at 2.51 eV all of them do, a spread of 0.43 eV. By axis, it is first reached at 2.29 eV along a, 2.51 eV along b and 2.09 eV along c.", "Up to 9 eV, the mean ε₂, smoothed by 0.1 eV, has peaks of 3.7 at 4.6 eV, 5.2 at 6.8 eV and 5.0 at 7.9 eV.", "Light of 589 nm lies above the direct gap, so the index there is the real part of a complex one, which we haven't tested and which can change fast with the wavelength. The mean index rises by 0.1402 from 656 to 486 nm, for an Abbe number of 9.3, which doesn't count, since the crystal absorbs at or near those wavelengths.", "Sunlight (AM1.5G) offers 13.2 mA/cm² above the band gap of 2.06 eV, of which a film 500 nm thick on a mirror, with no reflection at its front, absorbs 11.4. With only the radiative loss of a perfect absorber with that gap, a film's efficiency would be 18.4%."]}, "run_times": {"this_property": ["HSE06 single point with band energies (10 atoms, 64 k-points, bands at 1 k-point): 39 s on 16 vCPUs (AMD EPYC).", "r²SCAN+rVV10 single point with independent-particle optics (10 atoms, 60 k-points, 30-point k-mesh for the optics, 100 bands, k·p interpolation between the k-points): 31 s on 4 vCPUs (AMD EPYC).", "r²SCAN+rVV10 single point with independent-particle optics (10 atoms, 60 k-points, 1 k-point for the optics, 17 empty bands): 17 s on 4 vCPUs (AMD EPYC).", "Together these used 14 vCPU-minutes."]}}